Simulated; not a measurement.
{"material": "amorphous Si₀.₅Sn₀.₅O₁.₇₁N₀.₁₉ on GaN", "family": "amorphous insulators on GaN and silicon carbide", "design": {"channel": "GaN", "host": "Sn", "guest": "Si", "share": 0.5, "nitrogen": 0.1}, "what": "one periodic stack of amorphous Si₀.₅Sn₀.₅O₁.₇₁N₀.₁₉ and GaN(0001), with two interfaces", "formula": "Ga120Sn20H18N128O77Si20", "method": "Quenched from the melt with the learned potential PET-MAD, and partly relaxed in r²SCAN with the channel's inner planes held. The barriers use this stack's line-up, HSE06 edges for the channel, and dielectric-dependent PBE0 edges for the vibrating glass. The channel is two mirrored halves, whose backs are capped with hydrogen and face each other across a gap.", "check_against_measurements": {"summary": "Barriers for holes were compared with 18 photoemission values from three groups, mostly of simple oxides on GaN. A change of insulator within one group's values was 0.63 eV off, against 1.03 eV for predicting no change, but among the metal oxides alone it was hardly better than predicting no change. Barriers for electrons failed the same check (1.6 eV off, no better than no change), and oxynitrides, the interface's own dipole and the other properties are unchecked.", "properties": {"barrier for holes": {"bar": "missed, with an error in a change of 0.63 eV, where 0.5 was allowed and predicting no change gives 1.03", "least_change_taken_as_resolved": "0.65 eV"}}, "failed": {"barrier for electrons": "an error in a change of 1.63 eV, against a bar of 0.50 and 1.60 for predicting no change"}}, "known_limit": "Against 12 measured cases on GaN and SiC, ten of this method's conduction edges were within about 0.8 eV, as often high as low. MgO's was about 3 eV too low, and that of an oxide of Al and Ti 1.5 eV too high. So a change in the barrier for electrons between insulators was no better than predicting none.", "caveats": ["By our own rule, a cell is partly crystallised if its cations' strongest Bragg peak is over half a perfect crystal's. Glassy ones have 0.15 to 0.4 of it, and some lie between.", "The hybrid's gaps of these glasses can miss those of real films by about 2 eV either way. Silica's is 9.9 eV against a measured 8.9 (Afanas'ev and Stesmans, 2000), and MgO's barriers on GaN are 2.3 eV for holes and 0.1 for electrons, against a measured 1.2 and 2.8 (Supardan and colleagues, 2019)."], "against_photoemission": "This very pair wasn't compared. In the check's SiO₂ on GaN, the barrier for holes is within 0.1 eV of the median of 2 series of measurements (whose values span 1.2 eV). Nitrogen moves the valence edge, and this design may miss by another amount.", "quench_ps": 13.8, "partly_crystallised": false, "strongest_bragg_peak_of_the_cations": 0.185, "barriers_ev": {"electrons": 1.846, "holes": -0.247}, "r2scan_gap_at_one_k_point_ev": 0.112, "largest_force_left_ev_angstrom": 0.627, "structure_from_learned_potential": {"lattice_angstrom": [[9.567, 5.524, 0.0], [-9.567, 5.524, 0.0], [0.0, 0.0, 48.87]], "sites_fractional": [["Ga", 0.0012, 0.5038, 0.573], ["Ga", 0.1703, 0.8373, 0.5742], ["Ga", 0.9925, 0.9976, 0.5802], ["Ga", 0.1667, 0.3375, 0.5729], ["Ga", 0.3303, 0.6679, 0.5742], ["Ga", 0.3332, 0.1674, 0.5721], ["Ga", 0.5042, 0.5005, 0.5734], ["Ga", 0.6592, 0.8253, 0.5762], ["Ga", 0.5054, 0.9999, 0.5707], ["Ga", 0.6701, 0.3351, 0.5717], ["Ga", 0.8418, 0.6809, 0.5729], ["Ga", 0.8356, 0.1695, 0.5727], ["N", 0.1677, 0.6706, 0.5602], ["N", 0.3388, 0.0037, 0.5606], ["N", 0.1638, 0.166, 0.5625], ["N", 0.337, 0.5023, 0.562], ["N", 0.4982, 0.8282, 0.5602], ["N", 0.5008, 0.3336, 0.5602], ["N", 0.6654, 0.6658, 0.5605], ["N", 0.8279, 0.9957, 0.5635], ["N", 0.6716, 0.1706, 0.5597], ["N", 0.8329, 0.5065, 0.5612], ["N", 0.0101, 0.8461, 0.5607], ["N", 0.9996, 0.3355, 0.5595], ["Ga", 0.1672, 0.6677, 0.5208], ["Ga", 0.3333, 0.9998, 0.5207], ["Ga", 0.1647, 0.1652, 0.5218], ["Ga", 0.3341, 0.5006, 0.5213], ["Ga", 0.5001, 0.8315, 0.5207], ["Ga", 0.4999, 0.3336, 0.5204], ["Ga", 0.6664, 0.6669, 0.521], ["Ga", 0.833, 0.9982, 0.5223], ["Ga", 0.6678, 0.1672, 0.52], ["Ga", 0.8337, 0.5016, 0.5209], ["Ga", 0.002, 0.8363, 0.5213], ["Ga", 0.9998, 0.3337, 0.5203], ["N", 0.0, 0.5, 0.5079], ["N", 0.1667, 0.8333, 0.5079], ["N", 0.0, 0.0, 0.5079], ["N", 0.1667, 0.3333, 0.5079], ["N", 0.3333, 0.6667, 0.5079], ["N", 0.3333, 0.1667, 0.5079], ["N", 0.5, 0.5, 0.5079], ["N", 0.6667, 0.8333, 0.5079], ["N", 0.5, 0.0, 0.5079], ["N", 0.6667, 0.3333, 0.5079], ["N", 0.8333, 0.6667, 0.5079], ["N", 0.8333, 0.1667, 0.5079], ["Ga", 0.0, 0.5, 0.4678], ["Ga", 0.1667, 0.8333, 0.4678], ["Ga", 0.0, 0.0, 0.4678], ["Ga", 0.1667, 0.3333, 0.4678], ["Ga", 0.3333, 0.6667, 0.4678], ["Ga", 0.3333, 0.1667, 0.4678], ["Ga", 0.5, 0.5, 0.4678], ["Ga", 0.6667, 0.8333, 0.4678], ["Ga", 0.5, 0.0, 0.4678], ["Ga", 0.6667, 0.3333, 0.4678], ["Ga", 0.8333, 0.6667, 0.4678], ["Ga", 0.8333, 0.1667, 0.4678], ["N", 0.1667, 0.6667, 0.4547], ["N", 0.3333, 1.0, 0.4547], ["N", 0.1667, 0.1667, 0.4547], ["N", 0.3333, 0.5, 0.4547], ["N", 0.5, 0.8333, 0.4547], ["N", 0.5, 0.3333, 0.4547], ["N", 0.6667, 0.6667, 0.4547], ["N", 0.8333, 1.0, 0.4547], ["N", 0.6667, 0.1667, 0.4547], ["N", 0.8333, 0.5, 0.4547], ["N", 0.0, 0.8333, 0.4547], ["N", 1.0, 0.3333, 0.4547], ["Ga", 0.1667, 0.6667, 0.4147], ["Ga", 0.3333, 1.0, 0.4147], ["Ga", 0.1667, 0.1667, 0.4147], ["Ga", 0.3333, 0.5, 0.4147], ["Ga", 0.5, 0.8333, 0.4147], ["Ga", 0.5, 0.3333, 0.4147], ["Ga", 0.6667, 0.6667, 0.4147], ["Ga", 0.8333, 1.0, 0.4147], ["Ga", 0.6667, 0.1667, 0.4147], ["Ga", 0.8333, 0.5, 0.4147], ["Ga", 0.0, 0.8333, 0.4147], ["Ga", 1.0, 0.3333, 0.4147], ["N", 0.0, 0.5, 0.4016], ["N", 0.1667, 0.8333, 0.4016], ["N", 0.0, 0.0, 0.4016], ["N", 0.1667, 0.3333, 0.4016], ["N", 0.3333, 0.6667, 0.4016], ["N", 0.3333, 0.1667, 0.4016], ["N", 0.5, 0.5, 0.4016], ["N", 0.6667, 0.8333, 0.4016], ["N", 0.5, 0.0, 0.4016], ["N", 0.6667, 0.3333, 0.4016], ["N", 0.8333, 0.6667, 0.4016], ["N", 0.8333, 0.1667, 0.4016], ["Ga", 0.0, 0.5, 0.3616], ["Ga", 0.1667, 0.8333, 0.3616], ["Ga", 0.0, 0.0, 0.3616], ["Ga", 0.1667, 0.3333, 0.3616], ["Ga", 0.3333, 0.6667, 0.3616], ["Ga", 0.3333, 0.1667, 0.3616], ["Ga", 0.5, 0.5, 0.3616], ["Ga", 0.6667, 0.8333, 0.3616], ["Ga", 0.5, 0.0, 0.3616], ["Ga", 0.6667, 0.3333, 0.3616], ["Ga", 0.8333, 0.6667, 0.3616], ["Ga", 0.8333, 0.1667, 0.3616], ["N", 0.1667, 0.6667, 0.3485], ["N", 0.3333, 1.0, 0.3485], ["N", 0.1667, 0.1667, 0.3485], ["N", 0.3333, 0.5, 0.3485], ["N", 0.5, 0.8333, 0.3485], ["N", 0.5, 0.3333, 0.3485], ["N", 0.6667, 0.6667, 0.3485], ["N", 0.8333, 1.0, 0.3485], ["N", 0.6667, 0.1667, 0.3485], ["N", 0.8333, 0.5, 0.3485], ["N", 0.0, 0.8333, 0.3485], ["N", 1.0, 0.3333, 0.3485], ["H", 0.3333, 1.0, 0.3276], ["H", 0.1667, 0.1667, 0.3276], ["H", 0.3333, 0.5, 0.3276], ["H", 0.5, 0.8333, 0.3276], ["H", 0.6667, 0.6667, 0.3276], ["H", 0.6667, 0.1667, 0.3276], ["H", 0.8333, 0.5, 0.3276], ["H", 0.0, 0.8333, 0.3276], ["H", 1.0, 0.3333, 0.3276], ["Ga", 0.9848, 0.4882, 0.998], ["Ga", 0.1649, 0.8307, 0.0065], ["Ga", 0.9989, 0.995, 0.0007], ["Ga", 0.1618, 0.3337, 0.999], ["Ga", 0.3341, 0.663, 0.0042], ["Ga", 0.3297, 0.1662, 0.9991], ["Ga", 0.4972, 0.4944, 0.0029], ["Ga", 0.6637, 0.8325, 0.0027], ["Ga", 0.4961, 0.9963, 0.0022], ["Ga", 0.6617, 0.3318, 0.0036], ["Ga", 0.8307, 0.6636, 0.9978], ["Ga", 0.837, 0.1666, 0.0005], ["N", 0.1607, 0.6591, 0.0106], ["N", 0.3298, 0.0009, 0.0133], ["N", 0.1635, 0.1665, 0.0115], ["N", 0.3312, 0.4951, 0.0144], ["N", 0.4985, 0.8312, 0.0155], ["N", 0.4927, 0.328, 0.0149], ["N", 0.6649, 0.6645, 0.012], ["N", 0.8321, 0.9963, 0.0137], ["N", 0.6658, 0.164, 0.0125], ["N", 0.8297, 0.5004, 0.0135], ["N", 0.9961, 0.8264, 0.0136], ["N", 0.0001, 0.336, 0.0136], ["Ga", 0.1649, 0.6638, 0.0538], ["Ga", 0.3342, 0.0021, 0.0541], ["Ga", 0.1666, 0.1674, 0.0526], ["Ga", 0.3327, 0.498, 0.0541], ["Ga", 0.5007, 0.8335, 0.0548], ["Ga", 0.4987, 0.3324, 0.0544], ["Ga", 0.6672, 0.6664, 0.0533], ["Ga", 0.8336, 0.0002, 0.0537], ["Ga", 0.6676, 0.1664, 0.0534], ["Ga", 0.8339, 0.5011, 0.0534], ["Ga", 0.9976, 0.8323, 0.054], ["Ga", 0.0006, 0.3341, 0.0533], ["N", 0.0, 0.5, 0.0662], ["N", 0.1667, 0.8333, 0.0662], ["N", 0.0, 0.0, 0.0662], ["N", 0.1667, 0.3333, 0.0662], ["N", 0.3333, 0.6667, 0.0662], ["N", 0.3333, 0.1667, 0.0662], ["N", 0.5, 0.5, 0.0662], ["N", 0.6667, 0.8333, 0.0662], ["N", 0.5, 0.0, 0.0662], ["N", 0.6667, 0.3333, 0.0662], ["N", 0.8333, 0.6667, 0.0662], ["N", 0.8333, 0.1667, 0.0662], ["Ga", 0.0, 0.5, 0.1063], ["Ga", 0.1667, 0.8333, 0.1063], ["Ga", 0.0, 0.0, 0.1063], ["Ga", 0.1667, 0.3333, 0.1063], ["Ga", 0.3333, 0.6667, 0.1063], ["Ga", 0.3333, 0.1667, 0.1063], ["Ga", 0.5, 0.5, 0.1063], ["Ga", 0.6667, 0.8333, 0.1063], ["Ga", 0.5, 0.0, 0.1063], ["Ga", 0.6667, 0.3333, 0.1063], ["Ga", 0.8333, 0.6667, 0.1063], ["Ga", 0.8333, 0.1667, 0.1063], ["N", 0.1667, 0.6667, 0.1194], ["N", 0.3333, 1.0, 0.1194], ["N", 0.1667, 0.1667, 0.1194], ["N", 0.3333, 0.5, 0.1194], ["N", 0.5, 0.8333, 0.1194], ["N", 0.5, 0.3333, 0.1194], ["N", 0.6667, 0.6667, 0.1194], ["N", 0.8333, 1.0, 0.1194], ["N", 0.6667, 0.1667, 0.1194], ["N", 0.8333, 0.5, 0.1194], ["N", 0.0, 0.8333, 0.1194], ["N", 1.0, 0.3333, 0.1194], ["Ga", 0.1667, 0.6667, 0.1594], ["Ga", 0.3333, 1.0, 0.1594], ["Ga", 0.1667, 0.1667, 0.1594], ["Ga", 0.3333, 0.5, 0.1594], ["Ga", 0.5, 0.8333, 0.1594], ["Ga", 0.5, 0.3333, 0.1594], ["Ga", 0.6667, 0.6667, 0.1594], ["Ga", 0.8333, 1.0, 0.1594], ["Ga", 0.6667, 0.1667, 0.1594], ["Ga", 0.8333, 0.5, 0.1594], ["Ga", 0.0, 0.8333, 0.1594], ["Ga", 1.0, 0.3333, 0.1594], ["N", 0.0, 0.5, 0.1725], ["N", 0.1667, 0.8333, 0.1725], ["N", 0.0, 0.0, 0.1725], ["N", 0.1667, 0.3333, 0.1725], ["N", 0.3333, 0.6667, 0.1725], ["N", 0.3333, 0.1667, 0.1725], ["N", 0.5, 0.5, 0.1725], ["N", 0.6667, 0.8333, 0.1725], ["N", 0.5, 0.0, 0.1725], ["N", 0.6667, 0.3333, 0.1725], ["N", 0.8333, 0.6667, 0.1725], ["N", 0.8333, 0.1667, 0.1725], ["Ga", 0.0, 0.5, 0.2126], ["Ga", 0.1667, 0.8333, 0.2126], ["Ga", 0.0, 0.0, 0.2126], ["Ga", 0.1667, 0.3333, 0.2126], ["Ga", 0.3333, 0.6667, 0.2126], ["Ga", 0.3333, 0.1667, 0.2126], ["Ga", 0.5, 0.5, 0.2126], ["Ga", 0.6667, 0.8333, 0.2126], ["Ga", 0.5, 0.0, 0.2126], ["Ga", 0.6667, 0.3333, 0.2126], ["Ga", 0.8333, 0.6667, 0.2126], ["Ga", 0.8333, 0.1667, 0.2126], ["N", 0.1667, 0.6667, 0.2257], ["N", 0.3333, 1.0, 0.2257], ["N", 0.1667, 0.1667, 0.2257], ["N", 0.3333, 0.5, 0.2257], ["N", 0.5, 0.8333, 0.2257], ["N", 0.5, 0.3333, 0.2257], ["N", 0.6667, 0.6667, 0.2257], ["N", 0.8333, 1.0, 0.2257], ["N", 0.6667, 0.1667, 0.2257], ["N", 0.8333, 0.5, 0.2257], ["N", 0.0, 0.8333, 0.2257], ["N", 1.0, 0.3333, 0.2257], ["H", 0.3333, 1.0, 0.2466], ["H", 0.1667, 0.1667, 0.2466], ["H", 0.3333, 0.5, 0.2466], ["H", 0.5, 0.8333, 0.2466], ["H", 0.6667, 0.6667, 0.2466], ["H", 0.6667, 0.1667, 0.2466], ["H", 0.8333, 0.5, 0.2466], ["H", 0.0, 0.8333, 0.2466], ["H", 1.0, 0.3333, 0.2466], ["N", 0.5718, 0.0024, 0.8697], ["Sn", 0.8539, 0.9867, 0.9468], ["Sn", 0.4644, 0.817, 0.6366], ["O", 0.3503, 0.4208, 0.7333], ["Si", 0.9088, 0.4252, 0.8469], ["O", 0.3548, 0.1871, 0.9611], ["O", 0.7718, 0.5565, 0.6457], ["O", 0.2676, 0.5269, 0.827], ["O", 0.6878, 0.9846, 0.6479], ["O", 0.184, 0.0458, 0.6634], ["O", 0.7647, 0.6632, 0.8127], ["O", 0.7096, 0.8098, 0.7587], ["O", 0.3928, 0.665, 0.9663], ["Si", 0.7346, 0.2034, 0.7381], ["Si", 0.44, 0.6906, 0.9004], ["O", 0.1041, 0.1252, 0.8649], ["Sn", 0.1664, 0.3857, 0.751], ["O", 0.455, 0.8148, 0.9215], ["Sn", 0.7022, 0.1412, 0.8312], ["Sn", 0.2928, 0.2753, 0.8571], ["N", 0.8647, 0.3278, 0.8162], ["Sn", 0.7766, 0.4918, 0.939], ["O", 0.3717, 0.5498, 0.9196], ["O", 0.8492, 0.061, 0.9111], ["O", 0.5925, 0.7549, 0.6133], ["O", 0.7804, 0.8095, 0.6651], ["O", 0.6604, 0.1445, 0.9254], ["Si", 0.4881, 0.322, 0.949], ["O", 0.8542, 0.8901, 0.866], ["O", 0.1505, 0.4563, 0.7117], ["Si", 0.9057, 0.4087, 0.7845], ["Si", 0.3488, 0.5091, 0.9511], ["Si", 0.3445, 0.3603, 0.7016], ["O", 0.9148, 0.4428, 0.9618], ["O", 0.3089, 0.6738, 0.612], ["O", 0.9832, 0.9444, 0.9644], ["O", 0.5533, 0.9885, 0.6063], ["N", 0.0517, 0.4603, 0.8636], ["O", 0.0557, 0.1809, 0.7416], ["Si", 0.9034, 0.6481, 0.8138], ["Sn", 0.629, 0.3218, 0.6879], ["Si", 0.0093, 0.2249, 0.6243], ["N", 0.3437, 0.6927, 0.8733], ["O", 0.6502, 0.8566, 0.9622], ["O", 0.2476, 0.361, 0.7852], ["Sn", 0.0136, 0.2498, 0.6948], ["Sn", 0.5998, 0.871, 0.7378], ["Si", 0.9553, 0.0345, 0.8499], ["O", 0.4034, 0.3835, 0.8262], ["N", 0.5639, 0.3645, 0.9173], ["O", 0.0139, 0.0871, 0.615], ["O", 0.5342, 0.7759, 0.6725], ["O", 0.141, 0.3632, 0.6097], ["N", 0.4934, 0.8165, 0.8276], ["O", 0.4026, 0.1737, 0.8627], ["O", 0.0553, 0.4468, 0.7717], ["Sn", 0.4618, 0.2971, 0.7517], ["Sn", 0.6156, 0.2314, 0.894], ["O", 0.6366, 0.2933, 0.6102], ["O", 0.9893, 0.5208, 0.6091], ["Sn", 0.0025, 0.9327, 0.6812], ["O", 0.4504, 0.9338, 0.967], ["O", 0.9131, 0.0548, 0.6763], ["O", 0.8392, 0.4072, 0.9103], ["O", 0.7821, 0.5104, 0.6966], ["Sn", 0.6707, 0.751, 0.7962], ["O", 0.8963, 0.5657, 0.8418], ["Si", 0.718, 0.9137, 0.6742], ["Sn", 0.1177, 0.5342, 0.6371], ["Sn", 0.6672, 0.1432, 0.6333], ["Si", 0.0871, 0.963, 0.8046], ["O", 0.2448, 0.0636, 0.8181], ["O", 0.7297, 0.2491, 0.6663], ["O", 0.851, 0.1033, 0.8518], ["O", 0.6575, 0.0519, 0.7543], ["O", 0.7819, 0.3129, 0.7634], ["O", 0.8531, 0.7807, 0.6042], ["Sn", 0.7083, 0.6813, 0.6319], ["Sn", 0.2857, 0.0098, 0.6367], ["O", 0.4051, 0.7316, 0.7295], ["O", 0.467, 0.463, 0.9611], ["O", 0.273, 0.6701, 0.662], ["O", 0.8147, 0.656, 0.96], ["O", 0.4014, 0.4922, 0.6807], ["O", 0.7137, 0.945, 0.706], ["Si", 0.887, 0.5889, 0.6708], ["O", 0.6015, 0.743, 0.8933], ["O", 0.4793, 0.6002, 0.7928], ["O", 0.0337, 0.3101, 0.6538], ["O", 0.2, 0.397, 0.9625], ["O", 0.7465, 0.2978, 0.8615], ["O", 0.629, 0.3511, 0.9669], ["O", 0.0404, 0.8043, 0.8129], ["O", 0.5415, 0.4769, 0.6122], ["Si", 0.4184, 0.8545, 0.8576], ["O", 0.8556, 0.2023, 0.6118], ["O", 0.1899, 0.2398, 0.6932], ["O", 0.4424, 0.988, 0.6508], ["O", 0.9835, 0.5207, 0.6656], ["O", 0.9085, 0.5576, 0.7883], ["O", 0.366, 0.1898, 0.6113], ["Si", 0.11, 0.0641, 0.7434], ["O", 0.5144, 0.1153, 0.8189], ["Sn", 0.7191, 0.9432, 0.881], ["Si", 0.5166, 0.325, 0.6235], ["Si", 0.3489, 0.4707, 0.8076], ["O", 0.611, 0.2135, 0.722], ["O", 0.2763, 0.4238, 0.8749], ["Si", 0.3724, 0.0661, 0.8356], ["O", 0.9793, 0.0067, 0.8185], ["O", 0.069, 0.9819, 0.773], ["O", 0.4659, 0.3202, 0.7066], ["O", 0.1814, 0.8616, 0.6112], ["O", 0.8645, 0.2412, 0.718], ["O", 0.3132, 0.9076, 0.8481], ["O", 0.0224, 0.9465, 0.7208], ["Si", 0.2187, 0.5188, 0.8589], ["Si", 0.4926, 0.8313, 0.9531], ["N", 0.8956, 0.167, 0.9645], ["Sn", 0.8619, 0.27, 0.9345], ["Sn", 0.3462, 0.6239, 0.695], ["O", 0.9924, 0.754, 0.675], ["N", 0.6108, 0.8904, 0.8193], ["O", 0.4997, 0.2907, 0.6551], ["O", 0.2756, 0.1322, 0.7417]]}, "structure_after_r2scan": {"lattice_angstrom": [[9.567, 5.524, 0.0], [-9.567, 5.524, 0.0], [0.0, 0.0, 48.87]], "sites_fractional": [["Ga", 0.0021, 0.5018, 0.5729], ["Ga", 0.1717, 0.8352, 0.5746], ["Ga", 0.9971, 0.9989, 0.5788], ["Ga", 0.1678, 0.3362, 0.5734], ["Ga", 0.3311, 0.6659, 0.5741], ["Ga", 0.3352, 0.1648, 0.5728], ["Ga", 0.5056, 0.4973, 0.5745], ["Ga", 0.6597, 0.8211, 0.5765], ["Ga", 0.5061, 0.9966, 0.5711], ["Ga", 0.671, 0.3312, 0.5724], ["Ga", 0.8416, 0.6761, 0.5736], ["Ga", 0.8368, 0.1667, 0.5731], ["N", 0.1684, 0.6687, 0.56], ["N", 0.3403, 0.0018, 0.5606], ["N", 0.1674, 0.1664, 0.5623], ["N", 0.3385, 0.4998, 0.5623], ["N", 0.4995, 0.8257, 0.5601], ["N", 0.5024, 0.3314, 0.5606], ["N", 0.6662, 0.6622, 0.5606], ["N", 0.8288, 0.9927, 0.5633], ["N", 0.6727, 0.1674, 0.5598], ["N", 0.8332, 0.503, 0.5613], ["N", 0.0096, 0.8431, 0.5611], ["N", 0.001, 0.3331, 0.5597], ["Ga", 0.1672, 0.6676, 0.5208], ["Ga", 0.3336, 0.9997, 0.5208], ["Ga", 0.1657, 0.1657, 0.5218], ["Ga", 0.3345, 0.5003, 0.5215], ["Ga", 0.5002, 0.8313, 0.5208], ["Ga", 0.5002, 0.3335, 0.5208], ["Ga", 0.6663, 0.6663, 0.5212], ["Ga", 0.8327, 0.9978, 0.5223], ["Ga", 0.6679, 0.167, 0.5203], ["Ga", 0.8335, 0.5012, 0.5211], ["Ga", 0.002, 0.8358, 0.5216], ["Ga", 1.0, 0.3334, 0.5205], ["N", 0.0, 0.5, 0.5079], ["N", 0.1667, 0.8333, 0.5079], ["N", 0.0, 0.0, 0.5079], ["N", 0.1667, 0.3333, 0.5079], ["N", 0.3333, 0.6667, 0.5079], ["N", 0.3333, 0.1667, 0.5079], ["N", 0.5, 0.5, 0.5079], ["N", 0.6667, 0.8333, 0.5079], ["N", 0.5, 0.0, 0.5079], ["N", 0.6667, 0.3333, 0.5079], ["N", 0.8333, 0.6667, 0.5079], ["N", 0.8333, 0.1667, 0.5079], ["Ga", 0.0, 0.5, 0.4678], ["Ga", 0.1667, 0.8333, 0.4678], ["Ga", 0.0, 0.0, 0.4678], ["Ga", 0.1667, 0.3333, 0.4678], ["Ga", 0.3333, 0.6667, 0.4678], ["Ga", 0.3333, 0.1667, 0.4678], ["Ga", 0.5, 0.5, 0.4678], ["Ga", 0.6667, 0.8333, 0.4678], ["Ga", 0.5, 0.0, 0.4678], ["Ga", 0.6667, 0.3333, 0.4678], ["Ga", 0.8333, 0.6667, 0.4678], ["Ga", 0.8333, 0.1667, 0.4678], ["N", 0.1667, 0.6667, 0.4547], ["N", 0.3333, 1.0, 0.4547], ["N", 0.1667, 0.1667, 0.4547], ["N", 0.3333, 0.5, 0.4547], ["N", 0.5, 0.8333, 0.4547], ["N", 0.5, 0.3333, 0.4547], ["N", 0.6667, 0.6667, 0.4547], ["N", 0.8333, 1.0, 0.4547], ["N", 0.6667, 0.1667, 0.4547], ["N", 0.8333, 0.5, 0.4547], ["N", 0.0, 0.8333, 0.4547], ["N", 1.0, 0.3333, 0.4547], ["Ga", 0.1667, 0.6667, 0.4147], ["Ga", 0.3333, 1.0, 0.4147], ["Ga", 0.1667, 0.1667, 0.4147], ["Ga", 0.3333, 0.5, 0.4147], ["Ga", 0.5, 0.8333, 0.4147], ["Ga", 0.5, 0.3333, 0.4147], ["Ga", 0.6667, 0.6667, 0.4147], ["Ga", 0.8333, 1.0, 0.4147], ["Ga", 0.6667, 0.1667, 0.4147], ["Ga", 0.8333, 0.5, 0.4147], ["Ga", 0.0, 0.8333, 0.4147], ["Ga", 1.0, 0.3333, 0.4147], ["N", 0.0, 0.5, 0.4016], ["N", 0.1667, 0.8333, 0.4016], ["N", 0.0, 0.0, 0.4016], ["N", 0.1667, 0.3333, 0.4016], ["N", 0.3333, 0.6667, 0.4016], ["N", 0.3333, 0.1667, 0.4016], ["N", 0.5, 0.5, 0.4016], ["N", 0.6667, 0.8333, 0.4016], ["N", 0.5, 0.0, 0.4016], ["N", 0.6667, 0.3333, 0.4016], ["N", 0.8333, 0.6667, 0.4016], ["N", 0.8333, 0.1667, 0.4016], ["Ga", 0.0, 0.5, 0.3616], ["Ga", 0.1667, 0.8333, 0.3616], ["Ga", 0.0, 0.0, 0.3616], ["Ga", 0.1667, 0.3333, 0.3616], ["Ga", 0.3333, 0.6667, 0.3616], ["Ga", 0.3333, 0.1667, 0.3616], ["Ga", 0.5, 0.5, 0.3616], ["Ga", 0.6667, 0.8333, 0.3616], ["Ga", 0.5, 0.0, 0.3616], ["Ga", 0.6667, 0.3333, 0.3616], ["Ga", 0.8333, 0.6667, 0.3616], ["Ga", 0.8333, 0.1667, 0.3616], ["N", 0.1667, 0.6667, 0.3485], ["N", 0.3333, 1.0, 0.3485], ["N", 0.1667, 0.1667, 0.3485], ["N", 0.3333, 0.5, 0.3485], ["N", 0.5, 0.8333, 0.3485], ["N", 0.5, 0.3333, 0.3485], ["N", 0.6667, 0.6667, 0.3485], ["N", 0.8333, 1.0, 0.3485], ["N", 0.6667, 0.1667, 0.3485], ["N", 0.8333, 0.5, 0.3485], ["N", 0.0, 0.8333, 0.3485], ["N", 1.0, 0.3333, 0.3485], ["H", 0.3333, 1.0, 0.3276], ["H", 0.1667, 0.1667, 0.3276], ["H", 0.3333, 0.5, 0.3276], ["H", 0.5, 0.8333, 0.3276], ["H", 0.6667, 0.6667, 0.3276], ["H", 0.6667, 0.1667, 0.3276], ["H", 0.8333, 0.5, 0.3276], ["H", 0.0, 0.8333, 0.3276], ["H", 1.0, 0.3333, 0.3276], ["Ga", 0.991, 0.4965, 0.9978], ["Ga", 0.1655, 0.8338, 0.0054], ["Ga", 0.9995, 0.9984, 0.0005], ["Ga", 0.1611, 0.3353, 0.9983], ["Ga", 0.335, 0.6655, 0.0035], ["Ga", 0.331, 0.1696, 0.9985], ["Ga", 0.4975, 0.4967, 0.0009], ["Ga", 0.6641, 0.8347, 0.0022], ["Ga", 0.4966, 0.9978, 0.0004], ["Ga", 0.6599, 0.334, 0.9992], ["Ga", 0.8309, 0.6678, 0.9989], ["Ga", 0.8361, 0.171, 0.9974], ["N", 0.1645, 0.6646, 0.0119], ["N", 0.3313, 0.0031, 0.0128], ["N", 0.1653, 0.1697, 0.0119], ["N", 0.3323, 0.4975, 0.014], ["N", 0.4985, 0.8337, 0.0152], ["N", 0.4965, 0.3325, 0.0137], ["N", 0.6628, 0.6659, 0.0126], ["N", 0.8321, 0.9998, 0.0135], ["N", 0.6637, 0.168, 0.0113], ["N", 0.8272, 0.4991, 0.0127], ["N", 0.9979, 0.83, 0.014], ["N", 0.9999, 0.3385, 0.013], ["Ga", 0.1653, 0.6644, 0.0534], ["Ga", 0.3345, 0.0022, 0.0535], ["Ga", 0.1669, 0.168, 0.0523], ["Ga", 0.333, 0.4983, 0.0535], ["Ga", 0.5006, 0.834, 0.0543], ["Ga", 0.5001, 0.3332, 0.0533], ["Ga", 0.6662, 0.6663, 0.053], ["Ga", 0.8334, 0.0009, 0.0531], ["Ga", 0.6676, 0.1677, 0.0522], ["Ga", 0.8324, 0.4996, 0.0525], ["Ga", 0.9981, 0.8328, 0.0539], ["Ga", 0.0001, 0.3339, 0.0525], ["N", 0.0, 0.5, 0.0662], ["N", 0.1667, 0.8333, 0.0662], ["N", 0.0, 0.0, 0.0662], ["N", 0.1667, 0.3333, 0.0662], ["N", 0.3333, 0.6667, 0.0662], ["N", 0.3333, 0.1667, 0.0662], ["N", 0.5, 0.5, 0.0662], ["N", 0.6667, 0.8333, 0.0662], ["N", 0.5, 0.0, 0.0662], ["N", 0.6667, 0.3333, 0.0662], ["N", 0.8333, 0.6667, 0.0662], ["N", 0.8333, 0.1667, 0.0662], ["Ga", 0.0, 0.5, 0.1063], ["Ga", 0.1667, 0.8333, 0.1063], ["Ga", 0.0, 0.0, 0.1063], ["Ga", 0.1667, 0.3333, 0.1063], ["Ga", 0.3333, 0.6667, 0.1063], ["Ga", 0.3333, 0.1667, 0.1063], ["Ga", 0.5, 0.5, 0.1063], ["Ga", 0.6667, 0.8333, 0.1063], ["Ga", 0.5, 0.0, 0.1063], ["Ga", 0.6667, 0.3333, 0.1063], ["Ga", 0.8333, 0.6667, 0.1063], ["Ga", 0.8333, 0.1667, 0.1063], ["N", 0.1667, 0.6667, 0.1194], ["N", 0.3333, 1.0, 0.1194], ["N", 0.1667, 0.1667, 0.1194], ["N", 0.3333, 0.5, 0.1194], ["N", 0.5, 0.8333, 0.1194], ["N", 0.5, 0.3333, 0.1194], ["N", 0.6667, 0.6667, 0.1194], ["N", 0.8333, 1.0, 0.1194], ["N", 0.6667, 0.1667, 0.1194], ["N", 0.8333, 0.5, 0.1194], ["N", 0.0, 0.8333, 0.1194], ["N", 1.0, 0.3333, 0.1194], ["Ga", 0.1667, 0.6667, 0.1594], ["Ga", 0.3333, 1.0, 0.1594], ["Ga", 0.1667, 0.1667, 0.1594], ["Ga", 0.3333, 0.5, 0.1594], ["Ga", 0.5, 0.8333, 0.1594], ["Ga", 0.5, 0.3333, 0.1594], ["Ga", 0.6667, 0.6667, 0.1594], ["Ga", 0.8333, 1.0, 0.1594], ["Ga", 0.6667, 0.1667, 0.1594], ["Ga", 0.8333, 0.5, 0.1594], ["Ga", 0.0, 0.8333, 0.1594], ["Ga", 1.0, 0.3333, 0.1594], ["N", 0.0, 0.5, 0.1725], ["N", 0.1667, 0.8333, 0.1725], ["N", 0.0, 0.0, 0.1725], ["N", 0.1667, 0.3333, 0.1725], ["N", 0.3333, 0.6667, 0.1725], ["N", 0.3333, 0.1667, 0.1725], ["N", 0.5, 0.5, 0.1725], ["N", 0.6667, 0.8333, 0.1725], ["N", 0.5, 0.0, 0.1725], ["N", 0.6667, 0.3333, 0.1725], ["N", 0.8333, 0.6667, 0.1725], ["N", 0.8333, 0.1667, 0.1725], ["Ga", 0.0, 0.5, 0.2126], ["Ga", 0.1667, 0.8333, 0.2126], ["Ga", 0.0, 0.0, 0.2126], ["Ga", 0.1667, 0.3333, 0.2126], ["Ga", 0.3333, 0.6667, 0.2126], ["Ga", 0.3333, 0.1667, 0.2126], ["Ga", 0.5, 0.5, 0.2126], ["Ga", 0.6667, 0.8333, 0.2126], ["Ga", 0.5, 0.0, 0.2126], ["Ga", 0.6667, 0.3333, 0.2126], ["Ga", 0.8333, 0.6667, 0.2126], ["Ga", 0.8333, 0.1667, 0.2126], ["N", 0.1667, 0.6667, 0.2257], ["N", 0.3333, 1.0, 0.2257], ["N", 0.1667, 0.1667, 0.2257], ["N", 0.3333, 0.5, 0.2257], ["N", 0.5, 0.8333, 0.2257], ["N", 0.5, 0.3333, 0.2257], ["N", 0.6667, 0.6667, 0.2257], ["N", 0.8333, 1.0, 0.2257], ["N", 0.6667, 0.1667, 0.2257], ["N", 0.8333, 0.5, 0.2257], ["N", 0.0, 0.8333, 0.2257], ["N", 1.0, 0.3333, 0.2257], ["H", 0.3333, 1.0, 0.2466], ["H", 0.1667, 0.1667, 0.2466], ["H", 0.3333, 0.5, 0.2466], ["H", 0.5, 0.8333, 0.2466], ["H", 0.6667, 0.6667, 0.2466], ["H", 0.6667, 0.1667, 0.2466], ["H", 0.8333, 0.5, 0.2466], ["H", 0.0, 0.8333, 0.2466], ["H", 1.0, 0.3333, 0.2466], ["N", 0.6099, 0.9691, 0.8647], ["Sn", 0.8516, 0.9925, 0.9481], ["Sn", 0.4666, 0.8019, 0.6363], ["O", 0.3636, 0.398, 0.7353], ["Si", 0.923, 0.4245, 0.8471], ["O", 0.3602, 0.1909, 0.9617], ["O", 0.762, 0.5347, 0.6471], ["O", 0.2753, 0.5015, 0.827], ["O", 0.6984, 0.9709, 0.6463], ["O", 0.17, 0.0227, 0.6617], ["O", 0.7918, 0.6542, 0.8043], ["O", 0.681, 0.7473, 0.7493], ["O", 0.3848, 0.6637, 0.9654], ["Si", 0.7506, 0.1856, 0.74], ["Si", 0.4566, 0.6854, 0.8992], ["O", 0.1475, 0.1126, 0.8703], ["Sn", 0.1841, 0.3588, 0.7539], ["O", 0.4729, 0.8141, 0.9197], ["Sn", 0.7345, 0.1306, 0.8348], ["Sn", 0.3356, 0.2785, 0.8693], ["N", 0.8856, 0.3174, 0.818], ["Sn", 0.8206, 0.5205, 0.9421], ["O", 0.3709, 0.5498, 0.9193], ["O", 0.8461, 0.0311, 0.9101], ["O", 0.5913, 0.74, 0.6125], ["O", 0.781, 0.7936, 0.6666], ["O", 0.6879, 0.1886, 0.9188], ["Si", 0.4788, 0.321, 0.9447], ["O", 0.8979, 0.8786, 0.8664], ["O", 0.1655, 0.4345, 0.7132], ["Si", 0.9266, 0.3913, 0.7859], ["Si", 0.344, 0.5079, 0.9503], ["Si", 0.3573, 0.3421, 0.7032], ["O", 0.9659, 0.4996, 0.961], ["O", 0.3092, 0.6676, 0.6115], ["O", 0.9902, 0.957, 0.9644], ["O", 0.5565, 0.9804, 0.6061], ["N", 0.0701, 0.4748, 0.8636], ["O", 0.069, 0.1586, 0.7417], ["Si", 0.9263, 0.6404, 0.8116], ["Sn", 0.6336, 0.2961, 0.6903], ["Si", 0.0099, 0.2133, 0.625], ["N", 0.3695, 0.6841, 0.8704], ["O", 0.6455, 0.8466, 0.963], ["O", 0.2662, 0.3262, 0.7875], ["Sn", 0.0273, 0.231, 0.6969], ["Sn", 0.5986, 0.8556, 0.7361], ["Si", 0.0034, 0.0339, 0.8532], ["O", 0.4108, 0.361, 0.833], ["N", 0.4819, 0.3224, 0.9102], ["O", 0.0161, 0.0797, 0.6139], ["O", 0.5378, 0.7544, 0.6701], ["O", 0.14, 0.3567, 0.6106], ["N", 0.5083, 0.7974, 0.8214], ["O", 0.4469, 0.1726, 0.8625], ["O", 0.0736, 0.4205, 0.7731], ["Sn", 0.4658, 0.2763, 0.7551], ["Sn", 0.6316, 0.2843, 0.8926], ["O", 0.6395, 0.2835, 0.6104], ["O", 0.9939, 0.5173, 0.609], ["Sn", 0.0005, 0.9064, 0.6828], ["O", 0.4532, 0.9324, 0.9654], ["O", 0.9143, 0.0316, 0.6798], ["O", 0.8034, 0.4759, 0.9044], ["O", 0.7845, 0.4868, 0.6975], ["Sn", 0.6769, 0.7225, 0.7893], ["O", 0.8971, 0.5549, 0.8401], ["Si", 0.7218, 0.9033, 0.674], ["Sn", 0.1163, 0.5167, 0.6369], ["Sn", 0.6701, 0.1287, 0.6339], ["Si", 0.1209, 0.9566, 0.8058], ["O", 0.2856, 0.0518, 0.8152], ["O", 0.7334, 0.2295, 0.6672], ["O", 0.8948, 0.0975, 0.8542], ["O", 0.679, 0.0321, 0.7557], ["O", 0.8005, 0.2956, 0.7651], ["O", 0.8513, 0.7597, 0.6063], ["Sn", 0.7046, 0.6656, 0.6335], ["Sn", 0.2933, 0.0036, 0.638], ["O", 0.4027, 0.7218, 0.7274], ["O", 0.4637, 0.4646, 0.9604], ["O", 0.2739, 0.6402, 0.6617], ["O", 0.813, 0.6678, 0.962], ["O", 0.4191, 0.4776, 0.6832], ["O", 0.6891, 0.9475, 0.7029], ["Si", 0.8827, 0.5651, 0.6711], ["O", 0.6158, 0.7213, 0.8947], ["O", 0.4917, 0.561, 0.7945], ["O", 0.034, 0.2865, 0.6552], ["O", 0.1976, 0.3934, 0.9622], ["O", 0.7695, 0.2967, 0.8633], ["O", 0.6334, 0.3638, 0.9607], ["O", 0.0649, 0.7949, 0.8138], ["O", 0.5403, 0.4636, 0.6135], ["Si", 0.4491, 0.8418, 0.8536], ["O", 0.8586, 0.1961, 0.612], ["O", 0.2045, 0.2242, 0.6932], ["O", 0.4436, 0.9692, 0.6513], ["O", 0.9786, 0.4973, 0.6646], ["O", 0.9466, 0.5477, 0.7883], ["O", 0.3689, 0.1815, 0.6117], ["Si", 0.1217, 0.0403, 0.7447], ["O", 0.5556, 0.1141, 0.8192], ["Sn", 0.7459, 0.9104, 0.8781], ["Si", 0.5203, 0.3127, 0.6248], ["Si", 0.3613, 0.4386, 0.811], ["O", 0.624, 0.1906, 0.724], ["O", 0.2703, 0.4095, 0.8773], ["Si", 0.4111, 0.0658, 0.8348], ["O", 0.0351, 0.0186, 0.8217], ["O", 0.0817, 0.9639, 0.7744], ["O", 0.4735, 0.2958, 0.7083], ["O", 0.1926, 0.8607, 0.6111], ["O", 0.88, 0.2283, 0.7194], ["O", 0.3507, 0.9066, 0.8471], ["O", 0.0334, 0.922, 0.722], ["Si", 0.231, 0.5095, 0.8586], ["Si", 0.4939, 0.8276, 0.9517], ["N", 0.8718, 0.1709, 0.961], ["Sn", 0.9005, 0.2672, 0.9193], ["Sn", 0.3489, 0.601, 0.6952], ["O", 0.9902, 0.7299, 0.675], ["N", 0.6231, 0.8708, 0.8131], ["O", 0.501, 0.262, 0.6558], ["O", 0.2872, 0.1095, 0.7424]]}, "definitions": "The barrier for holes is the channel's valence edge less the insulator's, and that for electrons is the insulator's conduction edge less the channel's. By our own rule, the glass's valence edge passes over one filled level for every 20 anions, which in oxides usually puts it 0.2 to 0.7 eV under the highest, and with nitrogen can put it further. Its conduction edge passes over up to as many empty levels that are spread over fewer than ten atoms.", "run_times": ["r²SCAN and HSE06 on the channel's crystal (4 atoms): 11 s on 16 vCPUs (Intel Xeon).", "melt, quench and vibrations of the glass with PET-MAD, 6 runs (116 atoms): 1,373 to 2,577 s each on 4 vCPUs (AMD EPYC, Intel Xeon).", "r²SCAN relaxation of the glass in the DFT code, 6 runs (116 atoms): 417 to 807 s each on 16 vCPUs (AMD EPYC, Intel Xeon).", "levels of the glass in the DFT code, once with HSE06 and twice with dielectric-dependent PBE0, 6 runs (116 atoms): 296 to 894 s each on 16 vCPUs (AMD EPYC, Intel Xeon).", "melt and quench of the insulator on the channel with PET-MAD, 10 runs (293 atoms): 794 to 1,781 s each on 16 vCPUs (AMD EPYC, Intel Xeon).", "r²SCAN relaxation of the stack in the DFT code, 10 runs (383 atoms): 383 to 1,593 s each on 16 vCPUs (AMD EPYC, Intel Xeon)."]}